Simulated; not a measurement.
{"formula": "BaAu2SnSe4", "space_group": "Ama2", "property": "orbital make-up of the electronic states", "method": {"name": "r²SCAN+rVV10, with Löwdin's projections of the states", "program": "our DFT code", "known_error": "In our tests on 61 crystals, our DFT code and VASP agreed within 0.05 eV on a centre and 1 point on a share nine times in ten, but another choice of orbitals often changes a share by 10 to 60% of itself, and typically moves a centre by 0.1 eV, or by 0.3 for an early metal's d and 0.7 for a metal's p."}, "notes": ["Our DFT code projects the states on free atoms' orbitals, made orthogonal by Löwdin's method, and our own script averages over energy, so counts and shares are approximate.", "A shell's centre is the mean energy of the middle 80% of its filled states, over all its element's atoms, and its marks are the means around their 10% and 90% points. Its count includes its share of the bonds, so a formally empty shell has one too.", "Energies are from the valence-band top, and states are counted down to −12 eV, or −17 for Ba 5p, Sn 5s, Sn 5p and Se 4p. A shell may have gaps between its marks, so its centre is a mean and needn't be a level. Weight in a distant band can pull a mark far out, and the centre too.", "The shares of the highest filled and the lowest empty state are means over any states that are degenerate with them. Those within 0.3 eV can differ, since a flatter band nearby can outweigh that state.", "The rest of the states lies in shells that aren't named, such as most elements' outer s, or in no orbital, as between the atoms. Most metals' empty p shells aren't projected on, so their neighbours' counts and shares take in part of that weight.", "The empty d shell of Ba is projected on for the shares, and not for the counts.", "The d shell of Ba is wide enough to take in part of the neighbours' states, so its weight in the filled states can be too high.", "These states are calculated without spin–orbit coupling, which would split Au 5d, Ba 5p, Se 4p and Sn 5p."], "caution": "The crystal's structure or ground state is in some doubt; see the notes after the results.", "structure": {"cell": {"a": 12.187, "b": 11.06, "c": 6.731}, "sites": [["Ba", "4a", 0, 0, 0], ["Au", "8c", 0.1359, 0.1815, 0.5183], ["Sn", "4b", 0.25, 0.3684, 0.9546], ["Se", "4b", 0.25, 0.0722, 0.259], ["Se", "4b", 0.25, 0.4222, 0.3136], ["Se", "8c", 0.0696, 0.275, 0.8288]], "relaxed_in": "r²SCAN+rVV10", "starting_structure": "a calculated one from the Open Quantum Materials Database"}, "values": {"filled_shells": {"Ba 5p": {"electrons_per_atom": 6.0, "centre_eV": -13.83, "lower_mark_eV": -14.4, "upper_mark_eV": -13.2}, "Au 5d": {"electrons_per_atom": 9.7, "centre_eV": -3.92, "lower_mark_eV": -5.6, "upper_mark_eV": -2.1}, "Sn 5s": {"electrons_per_atom": 1.3, "centre_eV": -8.82, "lower_mark_eV": -14.5, "upper_mark_eV": -5.3}, "Sn 5p": {"electrons_per_atom": 2.1, "centre_eV": null, "lower_mark_eV": null, "upper_mark_eV": -2.4}, "Se 4p": {"electrons_per_atom": 4.7, "centre_eV": -3.45, "lower_mark_eV": -6.3, "upper_mark_eV": -1.4}}, "shares_within_0.3_eV_of_the_valence_band_top_percent": {"Se 4p": 48, "Au 5d": 37, "Ba 5d": 1, "Sn 5p": 1, "the rest": 13}, "shares_within_0.3_eV_of_the_conduction_band_bottom_percent": {"Se 4p": 43, "Sn 5s": 20, "Au 5d": 5, "Ba 5d": 2, "Sn 5p": 2, "the rest": 27}, "shares_of_the_highest_filled_state_percent": {"Se 4p": 48, "Au 5d": 39, "the rest": 13}, "shares_of_the_lowest_empty_state_percent": {"Se 4p": 35, "Sn 5s": 17, "Au 5d": 8, "Sn 5p": 1, "the rest": 39}}, "ground_state": {"method": "r²SCAN+rVV10", "program": "our DFT code", "energy_above_hull_meV_per_atom": 96, "magnetic_order": "none"}, "notes_on_the_results": {"notes": ["Part of Sn 5p lies far down, among the s bands, which pull its lower mark down to −13.9 eV, and can pull its centre too, which comes out at −6.01 eV, so neither is given as a value.", "The highest energy at which Ba 5p holds most of the states is −13.21 eV, and the next band begins 0.05 eV above that.", "The remaining notes are on the crystal's structure and ground state.", "The crystal lies 96 meV per atom above another structure of this formula, one built by analogy with a form of BaAu₂SnS₄, in space group C222_1.", "In r²SCAN+rVV10, a gap as narrow as this crystal's is often half the real one, or less."]}, "run_times": {"this_property": ["Our DFT code, r²SCAN+rVV10 single point with density of states, 2 runs (16 atoms, 75 k-points, 500-point k-mesh for the density of states): 1.7 to 1.8 min each on 16 vCPUs (Intel Xeon).", "Of these, the runs added for the analysis of the shells (methods run: r²SCAN+rVV10) used 29 vCPU-minutes.", "Of these, the runs added for the analysis of the band edges (methods run: r²SCAN+rVV10) used 27 vCPU-minutes.", "A calculation may also rest on runs that weren't added for it."]}}